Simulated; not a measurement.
{"formula": "Fr2HgH4", "space_group": "Pnma", "property": "electric field gradients and quadrupole couplings", "method": {"name": "r²SCAN", "program": "dft", "known_error": "These runs use's own PAW data, which differ from the ground state's."}, "notes": ["The gradients are for atoms at rest. Vzz is the tensor's principal value of largest size. A coupling is the size of eQVzz/h, for the isotope's tabulated quadrupole moment Q (Stone, IAEA, INDC(NDS)-0833, 2021). A site's number counts its element's sites in the structure's order.", "Spin–orbit coupling is left out, which can move the gradients at and beside Hg. In our tests it moved some heavy elements' by next to nothing, and Bi's in Bi₂Se₃ by over half.", "We haven't compared a gradient at Fr1, Fr2 and Hg with measurement, so the known error doesn't cover it.", "Our tests had no ²H.", "The remaining notes are on the crystal's structure and ground state.", "Nearly all the compounds of Fr from which the hull is built are copies of like elements' compounds, so a missing competing phase is likelier than usual.", "The gap in r²SCAN is typically 20 to 30% too narrow, by our tests."], "caution": "Some of these results are doubtful; see the notes after them.", "structure": {"cell": {"a": 9.034, "b": 6.6, "c": 11.691}, "sites": [["Fr", "4c", 0.0155, 0.25, 0.1859], ["Fr", "4c", 0.3372, 0.25, 0.9079], ["Hg", "4c", 0.2582, 0.25, 0.5844], ["H", "4c", 0.1921, 0.25, 0.4379], ["H", "4c", 0.4558, 0.25, 0.5942], ["H", "8d", 0.1838, 0.0267, 0.6529]], "relaxed_in": "r²SCAN", "starting_structure": "a guess, made by putting other elements into another crystal's structure, with its cell estimated from like compounds, by learned potentials and a fit to DFT's volumes"}, "values": {"sites": {"Fr1": {"Vzz_1e21_V_per_m2": -2.11, "asymmetry": 0.71}, "Fr2": {"Vzz_1e21_V_per_m2": 5.37, "asymmetry": 0.25}, "Hg": {"Vzz_1e21_V_per_m2": -4.26, "asymmetry": 0.97, "Vzz_axis": "towards a neighbouring H", "isotope": "201Hg", "quadrupole_coupling_size_MHz": 39.8, "highest_NQR_line_MHz": 22.8}, "H1": {"Vzz_1e21_V_per_m2": 0.62, "asymmetry": 0.03, "isotope": "2H", "quadrupole_coupling_size_MHz": 0.043, "highest_NQR_line_MHz": 0.032}, "H2": {"Vzz_1e21_V_per_m2": 0.69, "asymmetry": 0.01, "isotope": "2H", "quadrupole_coupling_size_MHz": 0.047, "highest_NQR_line_MHz": 0.036}, "H3": {"Vzz_1e21_V_per_m2": 0.65, "asymmetry": 0.02, "isotope": "2H", "quadrupole_coupling_size_MHz": 0.045, "highest_NQR_line_MHz": 0.034}}}, "ground_state": {"method": "r²SCAN", "program": "dft", "energy_above_hull_meV_per_atom": 0, "magnetic_order": "none"}, "notes_on_the_results": {"notes": ["Where the asymmetry is near 1, Vzz's sign and axis say little."]}, "run_times": {"this_property": ["r²SCAN single point with electric field gradients (28 atoms, 60 k-points): 22 s on 4 vCPUs (Intel Xeon)."]}}